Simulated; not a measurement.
{"formula": "KNiPaO4", "space_group": "Imma", "property": "refractive index and optical absorption", "method": {"name": "r²SCAN+U by independent particles, moved to HSE06's gap, without excitons, local fields, phonons or spin–orbit coupling", "program": "dft", "known_error": "We have no test on magnets, and in our tests on 54 other crystals with direct gaps over 1.2 eV, it missed the refractive index measured below the gap by 3% on average."}, "notes": ["In a magnet one shift for all transitions is crude, and those within an ion's own shell, which colour many such crystals, are missing. If p, d or f levels of Pa form a band edge, spin–orbit coupling mixes them, which can brighten a weak or forbidden transition, though not one that parity forbids. r²SCAN+U misplaces the f levels of Pa, so the transitions from or to them are unreliable.", "Spin–orbit coupling, which is left out, narrows the band gap by an estimated 0.23 eV, and may move the onsets by as much.", "The onsets share the error of HSE06's gap. In our tests on 44 magnetic insulators of 3d metals, HSE06 missed the measured gap, mostly an edge of absorption, by 0.7 eV on average, and was usually too wide.", "The remaining notes are on the crystal's structure and ground state.", "Few compounds of Pa have been made, so a missing competing phase is likelier than usual.", "In our tests on oxides of divalent Mn or Ni, the gap in r²SCAN with a U was mostly too narrow, by up to 1.8 eV.", "With spin–orbit coupling a gap in r²SCAN+U is usually too narrow, so it needn't be nearer the real one than the gap without.", "r²SCAN+U can choose the wrong magnetic order, or give one to a crystal that really has none."], "structure": {"cell": {"a": 7.134, "b": 7.295, "c": 8.149}, "sites": [["K", "4e", 0, 0.25, 0.6023], ["Ni", "4c", 0.25, 0.25, 0.25], ["Pa", "4a", 0, 0, 0], ["O", "8h", 0, 0.0621, 0.25], ["O", "8i", 0.1841, 0.25, 0.0007]], "relaxed_in": "r²SCAN+U (U = 2.4 eV on Ni)", "starting_structure": "a calculated one from the Alexandria database"}, "values": {"refractive_index_at_long_wavelengths": 1.92, "electronic_permittivity": 3.67, "refractive_index_at_589_nm": 1.96, "refractive_index_at_589_nm_by_polarisation": {"along a": 1.88, "along b": 2.0, "along c": 1.98}, "birefringence_at_long_wavelengths": 0.111, "birefringence_at_589_nm": 0.119, "abbe_number": 34, "onset_of_direct_absorption_at_1_per_μm_eV": 4.7, "onset_above_band_gap_eV": 0.15, "onset_of_direct_absorption_at_10_per_μm_eV": 5.03, "direct_absorption_at_589_nm_per_μm": 0, "efficiency_of_an_ideal_solar_cell_0.5_μm_thick_by_direct_absorption_percent": 0.0}, "ground_state": {"method": "r²SCAN+U", "program": "dft", "energy_above_hull_meV_per_atom": 235, "magnetic_order": "antiferromagnetic"}, "notes_on_the_results": {"notes": ["Every transition is moved up by 1.33 eV, which makes the least direct gap 4.58 eV, as in HSE06. The band gap in HSE06 is 4.55 eV, and without phonons nothing is absorbed between the two.", "The transition across r²SCAN+U's least direct gap is forbidden or nearly so: its Kane energy 2|p|²/m is under 0.01 eV. The first transition at that point whose mean Kane energy is 1 eV or more lies 1.49 eV higher.", "The polarisations' onsets lie close together: their spread, from where one reaches 1 per μm to where all do, is 0.05 eV.", "Up to 12 eV, the mean ε₂, smoothed by 0.1 eV, has peaks of 4.0 at 7.1 eV, 4.1 at 8.0 eV and 3.6 at 10.5 eV."]}, "run_times": {"this_property": ["HSE06 single point with band energies (28 atoms, 3×3×3 k-mesh, bands at 8 k-points, spin-polarised): 14 min on 16 vCPUs (Intel Xeon).", "r²SCAN+U single point with independent-particle optics, 2 runs (28 atoms, 96 k-points, spin-polarised): 59 s (1 k-point for the optics, 114 empty bands) and 33 min (157 empty bands, k·p interpolation between the k-points) on 16 vCPUs (Intel Xeon).", "Together these used 13 vCPU-hours."]}}